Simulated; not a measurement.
{"formula": "CaScAs", "space_group": "P4/nmm", "property": "magnetic ordering temperature, exchange couplings and magnons", "method": {"name": "r²SCAN linear response, with a classical Monte Carlo", "program": "The DFT code and UppASD 6.0.2"}, "notes": ["The spins are turned slightly, with all the electrons free to relax, and the energy is mapped on E = −Σ J e·e over pairs of unit vectors, so a positive J favours parallel spins.", "The model leaves out anisotropy, which can hold a collinear order against a small gain.", "The Curie–Weiss temperature is much rougher than an ordering temperature, and can have the wrong sign where couplings compete.", "A coupling's neighbours are the number of such pairs that an atom of its first site has, on average."], "caution": "Some of these results are doubtful; see the notes after them.", "structure": {"origin_choice": 2, "cell": {"a": 4.23, "c": 7.867}, "sites": [["Ca", "2c", 0.25, 0.25, 0.35], ["Sc", "2a", 0.75, 0.25, 0], ["As", "2c", 0.25, 0.25, 0.7475]], "relaxed_in": "r²SCAN", "starting_structure": "a calculated one from the Alexandria database"}, "values": {"neel_temperature_K": null, "mean_field_temperature_K": null, "curie_weiss_temperature_K": 113, "model_keeps_the_order": false, "magnon_bandwidth_meV": null, "mean_spins_with_what_they_induce_μB": {"Sc": 0.52}, "chief_couplings": [{"pair": "Sc–Sc", "distance_Å": 2.99, "neighbours": 2, "spins": "parallel", "J_meV": 24.2}, {"pair": "Sc–Sc", "distance_Å": 2.99, "neighbours": 2, "spins": "opposed", "J_meV": 3.1}, {"pair": "Sc–Sc", "distance_Å": 4.23, "neighbours": 4, "spins": "opposed", "J_meV": -6.7}, {"pair": "Sc–Sc", "distance_Å": 5.98, "neighbours": 2, "spins": "parallel", "J_meV": -3.0}, {"pair": "Sc–Sc", "distance_Å": 5.98, "neighbours": 2, "spins": "parallel", "J_meV": -0.1}, {"pair": "Sc–Sc", "distance_Å": 6.69, "neighbours": 4, "spins": "opposed", "J_meV": 1.5}, {"pair": "Sc–Sc", "distance_Å": 6.69, "neighbours": 4, "spins": "parallel", "J_meV": 0.8}, {"pair": "Sc–Sc", "distance_Å": 8.42, "neighbours": 4, "spins": "parallel", "J_meV": 0.37}, {"pair": "Sc–Sc", "distance_Å": 8.42, "neighbours": 4, "spins": "opposed", "J_meV": -0.25}]}, "ground_state": {"method": "r²SCAN", "program": "dft", "energy_above_hull_meV_per_atom": 58, "magnetic_order": "antiferromagnetic"}, "notes_on_the_results": {"notes": ["With all its spins parallel, the crystal lies 9.7 meV per spin above this order in r²SCAN, which is far more than in the model. So its spins don't follow the model, and none of these values can be relied on.", "In this calculation it is a metal.", "All of one atom's couplings add up to: Sc +59.9 meV. In such a sum each counts as positive where it favours this order. The model fades them out between 12 and 24 Å, and each sum is of the faded ones, though the chief couplings are given whole. Pairs that the crystal's symmetry relates have different couplings in this order, which no Heisenberg model on a rigid lattice would give. One cause may be that the order strains the cell, so that the pairs' lengths differ from those listed by up to 0.07 Å. The couplings are therefore averaged for all but the magnons, and then add up to: Sc +17.2 meV. In the model, parallel spins lie 6.1 meV per spin below this order, with the structure held.", "Cooled in UppASD, the model ends in a spiral or canted state, 6.1 meV per spin below this order. That gain is 41.4% of the cooled state's energy. In that state the Sc–Sc pairs at 2.99 Å that are opposed in this order have a mean cosine of +0.87, and the Sc–Sc pairs at 4.23 Å that are opposed in this order have a mean cosine of +0.75.", "In a classical Monte Carlo (UppASD) the cooled state orders at 30 K, against 113 K in mean field. Since that state isn't the collinear order that was calculated, neither of its temperatures is given as a value. Couplings from small turns may not hold so far from the calculated order, so they suggest only that turning some spins would lower it. Moments this small change their size as they turn, which the model leaves out, so the temperatures may be wrong by a factor of two or more.", "The response is on a k-mesh of 384 points, with a smearing of 0.1 eV.", "A metal's distant couplings converge slowly. In our test on 142 metals of up to 16 atoms, by the force theorem, a k-mesh 1.5 times as fine, with the couplings faded out by 36 Å, changed the mean-field temperature by a median 1%. It changed those stiffnesses and magnon speeds that we would give as values by a median 3%, and one in ten by over 14%, and it reversed the order's stability against small turns in 9 of the metals.", "The remaining notes are on the crystal's structure and ground state.", "DFT often gives a metal weak moments that the real one lacks, so this one's may not be real.", "In its magnetic order, a distortion strains the crystal by up to 1.1%, which is averaged out in the structure that is given."]}, "run_times": {"this_property": ["r²SCAN single point (12 atoms, 64 k-points, spin-polarised, light settings): 14 s on 4 vCPUs (Intel Xeon).", "r²SCAN single point with exchange couplings (12 atoms, 384 k-points, spin-polarised): 6.1 min on 16 vCPUs (Intel Xeon).", "UppASD, classical Heisenberg Monte Carlo temperature scan with the model's ground state and spin waves (4 spins and 1,624 couplings per cell, supercells of some thousands of spins): 7.4 min on 2 vCPUs (Intel Xeon).", "Together these used 1.9 vCPU-hours."]}}